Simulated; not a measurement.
{"material": "amorphous As₁₇Ge₁₄Se₆₉", "family": "selector and phase-change alloys", "design": {"base": "Se", "second": "As", "second_percent": 17, "third": "Ge", "third_percent": 14, "fourth": null, "fourth_percent": 0}, "nominal_atomic_percent": {"As": 17.0, "Ge": 14.0, "Se": 69.0}, "method": "One cell of this glass, which learned potentials quenched from the melt and DFT then relaxed. One cell's values scatter about the glass's. The melts were cooled under a load, which was chosen to bring six trial glasses near their measured densities. So fast a quench leaves more disorder than a real glass has, and the composition may really crystallise or unmix. VASP then calculated the cells in r²SCAN+rVV10 at one k-point, without spin. A cell counts as relaxed if no force is over 0.15 eV/Å. A learned potential proposes how the ions follow a strain or a field, and directions in which it slides are pinned. That can leave one cell's modulus a fifth too high. The moduli are Voigt's averages, an upper bound. Neighbours are counted within 0.4 Å of the sum of their covalent radii but not across four-membered rings, and their means are over the atoms. The mean bond length averages each kind of bond's median. The formation energy is from the elements' crystals and molecules, whose runs had their own cutoff and k-meshes, with no correction. The electrons' responses are plain r²SCAN's. The spectrum is of independent electrons on a finer mesh, with the empty bands raised by HSE06's shift. Tauc's line is fitted where α is 100,000 to 400,000 per cm. The index is at 1550 nm, from that spectrum alone. The index leaves out the defects' absorption, below the Tauc gap or under 0.25 eV in r²SCAN. A nearly gapless cell's index can be a fifth from the others'.", "check_against_measurements": {"summary": "Against measurements on chalcogenide films and glasses, this method's mean error, and its root-mean-square error in a change, were: density 3% low and 4% (32 cases, and 1 with no value); Young's modulus 14% low and 20% (32 cases); index 7% high and 11% (18 cases); dielectric constant κ 4% high and 24% (8 cases, and 2 with no value); Tauc gap 22% low and 29% (27 cases). Over amorphous materials of all sorts, they were 1% high and 2% for 50 bond lengths, and 1% high and 13% for 53 coordination numbers. Between like materials the Tauc gap did no better than predicting no change. There were too few cases to judge dielectric constant κ. No formation energy or thermal conductivity was compared.", "properties": {"density": {"bar": "met", "least_change_taken_as_resolved": "10%"}, "Young's modulus": {"bar": "missed, with an error in a change of 20%, against a bar of 13% and 44% for predicting no change", "least_change_taken_as_resolved": "22%"}, "refractive index": {"bar": "missed, with an error in a change of 11%, against a bar of 3.5% and 22% for predicting no change", "least_change_taken_as_resolved": "13%"}, "mean bond length": {"bar": "missed, with an error in a change of 2.7% among films, against a bar of 2% and 22% for predicting no change", "least_change_taken_as_resolved": "4%"}, "mean coordination number": {"bar": "missed, with an error in a change of 13% (15% among films), against a bar of 10% and 69% for predicting no change", "least_change_taken_as_resolved": "17%"}}, "failed": {"Tauc gap, between like materials": "an error in a change of 29%, against a bar of 9% and 24% for predicting no change"}}, "atoms_in_the_cell": {"As": 16, "Ge": 14, "Se": 67}, "density_g_per_cm3": 4.276, "youngs_modulus_gpa": 13.017, "mean_coordination": 2.454, "mean_bond_length_angstrom": 2.393, "formation_energy_ev_per_atom": -0.096, "static_dielectric_constant": 8.997, "refractive_index": 2.614, "tauc_gap_ev": 1.649, "bulk_modulus_gpa": 13.107, "shear_modulus_gpa": 4.877, "electronic_dielectric_constant": 6.638, "hse06_gap_between_levels_at_gamma_ev": 1.656, "failures": [], "structure_from_the_learned_potential": {"cubic_cell_side_angstrom": 14.286, "positions_angstrom": {"As": [[2.737, 10.681, 10.619], [8.143, 6.681, 7.527], [3.801, 6.605, 3.692], [10.624, 12.1, 10.183], [6.022, 9.1, 0.811], [8.213, 4.863, 0.169], [7.754, 2.034, 9.655], [12.577, 0.986, 1.396], [6.455, 13.572, 6.161], [10.119, 9.104, 8.74], [13.616, 12.472, 5.284], [12.26, 9.409, 6.322], [5.479, 0.559, 2.996], [2.086, 0.484, 1.796], [4.793, 11.122, 4.803], [12.65, 9.908, 12.274]], "Ge": [[1.17, 5.299, 1.005], [0.128, 8.783, 0.789], [10.005, 13.007, 1.318], [1.974, 13.798, 10.045], [2.716, 5.077, 6.622], [13.628, 3.304, 13.076], [12.782, 8.734, 3.376], [4.632, 1.571, 10.866], [4.87, 8.796, 12.11], [7.08, 6.464, 3.008], [2.371, 8.432, 9.697], [13.388, 0.063, 7.868], [5.583, 4.729, 9.211], [8.568, 1.494, 1.2]], "Se": [[6.77, 7.881, 13.119], [7.02, 11.28, 0.493], [3.889, 11.573, 2.534], [8.356, 11.517, 10.689], [1.509, 3.832, 12.248], [12.364, 12.861, 1.491], [5.079, 5.804, 1.818], [6.585, 1.399, 4.964], [12.423, 4.151, 11.19], [6.837, 3.291, 7.792], [9.946, 3.41, 0.969], [5.542, 3.712, 11.394], [13.482, 0.962, 13.46], [11.652, 12.104, 12.36], [0.833, 14.141, 6.327], [1.474, 7.227, 13.961], [11.571, 4.004, 4.319], [9.694, 5.242, 5.151], [13.87, 14.1, 10.158], [2.805, 13.172, 12.223], [10.153, 3.664, 11.461], [1.558, 5.489, 3.28], [11.383, 1.946, 5.256], [0.142, 1.283, 2.931], [4.582, 4.871, 5.241], [8.797, 6.878, 1.368], [1.855, 12.652, 3.003], [0.015, 7.931, 9.693], [2.535, 11.975, 8.643], [9.22, 10.776, 1.274], [8.339, 9.03, 7.092], [4.025, 9.968, 14.014], [3.387, 8.366, 7.511], [9.208, 0.155, 3.069], [13.869, 3.956, 7.67], [9.108, 14.209, 13.769], [1.696, 7.233, 6.358], [2.798, 1.595, 9.342], [6.311, 2.172, 1.367], [12.252, 2.29, 7.649], [1.208, 3.321, 6.034], [13.208, 4.501, 0.789], [9.303, 0.765, 8.271], [7.063, 11.859, 4.542], [6.582, 8.211, 4.39], [0.171, 10.465, 6.334], [3.453, 1.88, 3.21], [3.516, 7.045, 11.261], [9.118, 5.587, 12.281], [13.588, 10.156, 10.045], [11.342, 10.393, 4.299], [7.797, 4.419, 4.091], [12.706, 7.284, 5.249], [10.251, 6.705, 8.78], [3.891, 0.842, 12.99], [6.479, 6.906, 9.294], [11.76, 12.969, 6.844], [9.017, 9.266, 10.887], [12.169, 8.049, 1.211], [0.724, 9.429, 2.994], [10.513, 0.247, 10.239], [2.557, 3.623, 0.048], [3.212, 4.727, 8.9], [6.289, 0.154, 9.923], [4.111, 13.221, 5.776], [5.115, 10.35, 10.353], [0.233, 10.642, 13.61]]}}, "structure_relaxed_by_dft": {"cubic_cell_side_angstrom": 14.285, "positions_angstrom": {"As": [[2.871, 10.658, 10.583], [8.047, 6.741, 7.425], [3.817, 6.6, 3.747], [10.72, 12.203, 10.212], [6.176, 9.097, 0.784], [8.225, 4.893, 0.191], [7.683, 1.992, 9.683], [12.61, 1.056, 1.412], [6.51, 13.583, 6.116], [9.937, 9.217, 8.707], [13.524, 12.279, 5.307], [12.301, 9.131, 6.503], [5.483, 0.574, 2.967], [2.139, 0.513, 1.782], [4.789, 11.06, 4.821], [12.79, 10.005, 12.35]], "Ge": [[1.171, 5.373, 0.988], [0.193, 8.904, 0.886], [10.078, 13.006, 1.344], [2.023, 13.753, 9.988], [2.636, 5.024, 6.63], [13.616, 3.349, 13.061], [12.824, 8.717, 3.463], [4.533, 1.621, 10.863], [4.954, 8.722, 12.072], [7.065, 6.435, 3.036], [2.385, 8.433, 9.688], [13.404, 0.025, 7.836], [5.514, 4.709, 9.175], [8.594, 1.488, 1.2]], "Se": [[6.781, 7.707, 13.13], [7.231, 11.198, 0.302], [3.763, 11.382, 2.582], [8.389, 11.745, 10.589], [1.458, 3.925, 12.178], [12.439, 12.924, 1.566], [5.064, 5.772, 1.86], [6.594, 1.409, 4.937], [12.382, 4.136, 11.172], [6.814, 3.277, 7.796], [9.961, 3.42, 0.933], [5.475, 3.755, 11.379], [13.516, 1.005, 13.476], [11.66, 12.142, 12.432], [0.8, 14.003, 6.26], [1.498, 7.351, 14.014], [11.524, 3.912, 4.301], [9.67, 5.13, 5.212], [13.909, 13.979, 10.115], [2.913, 13.132, 12.144], [10.117, 3.613, 11.483], [1.572, 5.414, 3.265], [11.37, 1.853, 5.243], [0.206, 1.35, 2.9], [4.538, 4.828, 5.307], [8.797, 6.913, 1.434], [1.88, 12.702, 3.032], [0.009, 8.008, 9.681], [2.678, 11.948, 8.597], [9.383, 10.753, 1.264], [8.137, 9.113, 7.081], [4.192, 9.973, 13.951], [3.367, 8.305, 7.498], [9.256, 0.155, 3.079], [13.687, 4.064, 7.474], [9.19, 14.206, 13.775], [1.63, 7.194, 6.384], [2.725, 1.596, 9.292], [6.346, 2.181, 1.337], [12.221, 2.276, 7.65], [1.077, 3.314, 5.974], [13.196, 4.578, 0.758], [9.249, 0.734, 8.314], [7.066, 11.812, 4.549], [6.384, 8.098, 4.475], [0.112, 10.4, 6.554], [3.494, 1.943, 3.181], [3.507, 7.023, 11.272], [9.1, 5.557, 12.265], [13.66, 10.244, 10.089], [11.312, 10.234, 4.555], [7.759, 4.375, 4.099], [12.749, 7.119, 5.216], [10.142, 6.825, 8.742], [3.703, 0.922, 12.953], [6.369, 6.897, 9.177], [11.709, 12.983, 6.83], [8.875, 9.466, 10.885], [12.206, 8.204, 1.255], [0.771, 9.425, 3.134], [10.643, 0.368, 10.189], [2.567, 3.758, 14.237], [3.134, 4.712, 8.901], [6.155, 0.154, 9.95], [4.172, 13.236, 5.696], [5.238, 10.233, 10.27], [0.37, 10.761, 13.703]]}}, "run_times": ["melt and quench on a learned NEP in LAMMPS, and an anneal on PET-MAD-S 1.6, 6 runs (97 to 103 atoms): 1,070 to 1,541 s each on 4 vCPUs (AMD EPYC).", "r²SCAN+rVV10 relaxation in VASP, 6 runs (97 to 103 atoms): 416 to 2,068 s each on 16 vCPUs (AMD EPYC, Intel Xeon).", "r²SCAN response to a field in VASP, 3 runs (97 to 103 atoms): 1,708 to 2,822 s each on 16 vCPUs (AMD EPYC).", "r²SCAN+rVV10 force constants in VASP, 3 runs (97 to 103 atoms): 502 to 873 s each on 16 vCPUs (AMD EPYC).", "r²SCAN+rVV10 elastic constants in VASP, 6 runs (97 to 103 atoms): 835 to 1,586 s each on 16 vCPUs (AMD EPYC, Intel Xeon).", "HSE06 levels in VASP, 4 runs (97 to 103 atoms): 179 to 1,225 s each on 16 vCPUs (AMD EPYC, Intel Xeon).", "r²SCAN optical spectrum in VASP, 4 runs (97 to 103 atoms): 595 to 835 s each on 16 vCPUs (AMD EPYC).", "r²SCAN response to a field in VASP, with no result: 288 s on 16 vCPUs (AMD EPYC)."]}